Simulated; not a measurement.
{"formula": "LaMgIn2Al", "space_group": "I-4m2", "property": "electric field gradients and quadrupole couplings", "method": {"name": "r²SCAN", "program": "dft", "known_error": "In our tests on 74 crystals, 83 quadrupole couplings of various elements lay typically 10% from the measured ones, and within 25% four times in five, though small ones can be far off."}, "notes": ["The gradients are for atoms at rest. Vzz is the tensor's principal value of largest size. A coupling is the size of eQVzz/h, for the isotope's tabulated quadrupole moment Q (Stone, IAEA, INDC(NDS)-0833, 2021).", "Spin–orbit coupling is left out, which can move the gradients at and beside In. In our tests it moved some heavy elements' by next to nothing, and Bi's in Bi₂Se₃ by over half."], "caution": "Some of these results are doubtful; see the notes after them.", "structure": {"cell": {"a": 4.561, "c": 12.113}, "sites": [["La", "2a", 0, 0, 0], ["Mg", "2c", 0, 0.5, 0.25], ["In", "4e", 0, 0, 0.3858], ["Al", "2d", 0, 0.5, 0.75]], "relaxed_in": "r²SCAN", "starting_structure": "a calculated one from the Alexandria database"}, "values": {"sites": {"La": {"Vzz_1e21_V_per_m2": 5.65, "asymmetry": 0.0, "isotope": "139La", "quadrupole_coupling_size_MHz": 28.2, "highest_NQR_line_MHz": 6.03}, "Mg": {"Vzz_1e21_V_per_m2": -1.04, "asymmetry": 0.0, "isotope": "25Mg", "quadrupole_coupling_size_MHz": 4.99, "highest_NQR_line_MHz": 1.5}, "In": {"Vzz_1e21_V_per_m2": -5.42, "asymmetry": 0.47, "isotope": "115In", "quadrupole_coupling_size_MHz": 101, "highest_NQR_line_MHz": 16.6}, "Al": {"Vzz_1e21_V_per_m2": -0.52, "asymmetry": 0.0, "Vzz_axis": "along c", "isotope": "27Al", "quadrupole_coupling_size_MHz": 1.83, "highest_NQR_line_MHz": 0.548}}}, "ground_state": {"method": "r²SCAN", "program": "dft", "energy_above_hull_meV_per_atom": 47, "magnetic_order": "none"}, "notes_on_the_results": {"notes": ["By Löwdin's projections, Al's p orbital along the axis of Vzz holds 0.77 electrons, and the two across it 0.80 each on average. These counts move charge from anions to cations, so they compare only between sites with like neighbours, and to about 0.03 electron. In our tests an imbalance of under 0.2 electron followed the gradient poorly.", "At La, Mg and In, a coarser mesh of k-points may change the gradient by up to a quarter, or by 0.04 × 10²¹ V/m² where it is small."]}, "run_times": {"this_property": ["r²SCAN single point with electric field gradients, 2 runs (5 atoms): 40 s (1,600 k-points) and 66 s (3,200 k-points) on 4 vCPUs (Intel Xeon).", "r²SCAN single point (5 atoms, 800 k-points): 27 s on 4 vCPUs (Intel Xeon).", "Together these used 8.9 vCPU-minutes."]}}